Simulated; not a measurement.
{"formula": "Ca2LaCu4Ga2", "space_group": "C2/m", "property": "relaxed structure and formation energy", "method": {"name": "r²SCAN", "program": "dft", "known_error": "On alloys and other crystals with few anions or none in our tests, it missed measured formation enthalpies by 0.05 eV per atom and volumes by 1.5% on average. Its competing phases and elements may have used any of our builds. Put on one zero, their energies agreed within 0.13 meV per atom in nine of ten, but about one magnetic run in fifty ended in another state."}, "notes": ["A learned potential took the relaxation's first steps, and DFT finished it. No distortion of lower symmetry was looked for, except any that an order of spins or orbitals brings, so the crystal may be unstable against one.", "The hull is built from a list of measured and predicted phases of these elements, in the same method. Most of those were relaxed by a learned potential and then loosely by DFT, which in a few left the potential's cell as it was.", "In our tests the cohesive energies of 22 transition metals missed by 0.4 eV per atom on average, and a compound carries its elements' errors in proportion.", "The states at the Fermi level are averaged over about 0.1 eV.", "A label such as Cu1 counts that element's sites, in the structure's order.", "Our list of phases has no other structure of this formula, so none was compared."], "values": {"formation_energy_eV_per_atom": -0.32, "energy_above_hull_meV_per_atom": 29, "cohesive_energy_eV_per_atom": 3.58, "band_gap_eV": 0.0, "states_at_fermi_level_per_eV_per_atom": 0.52, "unenhanced_sommerfeld_coefficient_mJ_per_K2_per_mol_of_atoms": 1.23, "density_g_per_cm3": 5.63, "volume_Å3_per_atom": 20.06, "magnetic_order": "none", "dimensions_of_bonding": 3, "is_polar": false, "nearest_neighbours_Å": {"Cu–Ga": 2.48, "La–Cu": 2.96, "Ca–Cu": 2.97}, "neighbours": {"Ca": "6 Cu at 2.97 to 3.09 Å, 4 Ga (1 at 3.17, 1 at 3.20 and 2 at 3.44 Å), 3 Ca (1 at 3.52 and 2 at 3.58 Å) and 2 La at 3.86 Å", "La": "8 Cu (2 at 2.96, 4 at 3.24 and 2 at 3.30 Å), 6 Ga (2 at 3.51 and 4 at 3.55 Å) and 4 Ca at 3.86 Å", "Cu1": "2 Ga at 2.53 Å, 2 Cu at 2.57 and 2.66 Å, 5 Ca (2 at 3.02, 2 at 3.07 and 1 at 3.09 Å) and 1 La at 3.30 Å", "Cu2": "3 Ga (2 at 2.48 and 1 at 2.51 Å), 3 Cu (2 at 2.60 and 1 at 2.66 Å), 3 La (1 at 2.96 and 2 at 3.24 Å) and 1 Ca at 2.97 Å", "Ga": "5 Cu (2 at 2.48, 1 at 2.51 and 2 at 2.53 Å), 4 Ca (1 at 3.17, 1 at 3.20 and 2 at 3.44 Å) and 3 La (1 at 3.51 and 2 at 3.55 Å) [icosahedron]"}, "lowest_mixture_of_other_formulas": [{"formula": "CaCu5", "space_group": "P6/mmm", "share_of_atoms": 0.41, "formation_energy_eV_per_atom": -0.115, "structure_is_from": "the Materials Project"}, {"formula": "Ca2Cu2Ga", "space_group": "Immm", "share_of_atoms": 0.256, "formation_energy_eV_per_atom": -0.297, "structure_is_from": "the Materials Project"}, {"formula": "LaGa2", "space_group": "P6/mmm", "share_of_atoms": 0.179, "formation_energy_eV_per_atom": -0.819, "structure_is_from": "the Materials Project"}, {"formula": "CaLaGa", "space_group": "P6_3/mmc", "share_of_atoms": 0.154, "formation_energy_eV_per_atom": -0.516, "structure_is_from": "Alexandria"}], "energy_above_that_mixture_meV_per_atom": 29}, "structure": {"cell": {"a": 10.437, "b": 4.246, "c": 8.318, "beta": 101.56}, "sites": [["Ca", "4i", 0.3744, 0, 0.6134], ["La", "2a", 0, 0, 0], ["Cu", "4i", 0.0825, 0, 0.637], ["Cu", "4i", 0.2614, 0, 0.9141], ["Ga", "4i", 0.3243, 0, 0.2211]], "relaxed_in": "r²SCAN", "before_relaxation": {"source": "a calculated one from the Open Quantum Materials Database", "space_group": "C2/m", "cell": {"a": 10.403, "b": 4.269, "c": 8.387, "beta": 100.92}, "sites": [["Ca", "4i", 0.3746, 0, 0.6141], ["La", "2a", 0, 0, 0], ["Cu", "4i", 0.0825, 0, 0.6365], ["Cu", "4i", 0.2656, 0, 0.9159], ["Ga", "4i", 0.3214, 0, 0.2238]]}}, "notes_on_the_results": {"notes": ["The formation energy is relative to fcc Ca, double hcp La, fcc Cu and α-Ga.", "No lower state came from starting with parallel spins."]}, "run_times": {"relaxation_and_ground_state": ["The learned potential PET-MAD, first guess at the structure, which DFT may not use (9 atoms): 11 s on 4 vCPUs (AMD EPYC).", "r²SCAN single point, 2 runs (9 atoms): 8 s (200 k-points, light settings) and 15 s (60 k-points, spin-polarised) on 4 vCPUs (AMD EPYC).", "r²SCAN single point, 3 runs (9 atoms): from 9 s to 13 s (both of those: 200 k-points, spin-polarised, light settings) on 16 vCPUs (AMD EPYC), summing to 34 s.", "r²SCAN relaxation (9 atoms, 240 k-points, 5 steps): 14 s on 16 vCPUs (AMD EPYC).", "r²SCAN single point with band energies (9 atoms, 240 k-points, bands at 369 k-points): 24 s on 16 vCPUs (AMD EPYC).", "Together these used 21 vCPU-minutes."]}}